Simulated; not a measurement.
{"formula": "RhIrGa4", "space_group": "I4_1/amd", "property": "plasma frequency and Fermi velocity", "method": {"name": "r²SCAN", "program": "The DFT code and BoltzTraP2 26.3.1", "known_error": "In our tests on 28 metals, its plasma frequencies missed the measured ones by 13% in the median and were mostly too high, most of all in the magnets Fe and FeSn, at 1.7 and 2.6 times the measured."}, "notes": ["BoltzTraP2 interpolated the bands from 4641 irreducible k-points. The sums over the Fermi surface are at 300 K, without spin–orbit coupling. The plasma frequency is Drude's, unscreened. All electrons are taken to have one mean free path λ, which isn't calculated. Correlations that make electrons heavier are left out."], "structure": {"origin_choice": 2, "cell": {"a": 5.86, "c": 11.723}, "sites": [["Rh", "4a", 0, 0.75, 0.125], ["Ir", "4b", 0, 0.25, 0.375], ["Ga", "16f", 0.2489, 0, 0]], "relaxed_in": "r²SCAN", "starting_structure": "a calculated one from the Alexandria database"}, "values": {"plasma_frequency_eV": 7.01, "rms_fermi_velocity_1e5_m_per_s": 8.17, "resistivity_times_mean_free_path_1e-16_ohm_m2": 9.02, "lowest_plasma_frequency_eV": 7.0, "highest_plasma_frequency_eV": 7.01, "resistivity_times_mean_free_path_along_best_axis_1e-16_ohm_m2": 9.0, "resistivity_times_mean_free_path_along_worst_axis_1e-16_ohm_m2": 9.02}, "ground_state": {"method": "r²SCAN", "program": "dft", "energy_above_hull_meV_per_atom": 92, "magnetic_order": "none"}, "notes_on_the_results": {"notes": ["The plasma frequency is 7.00 eV in the ab plane and 7.01 along c, with a root mean square of 7.01. On their own k-mesh, these sums have 0.47 states per eV and atom at the Fermi level.", "The resistivity times λ is 9.02 × 10⁻¹⁶ Ω m² in the ab plane and 9.00 along c, with a harmonic mean of 9.02."]}, "run_times": {"this_property": ["r²SCAN single point with band energies (12 atoms, 245 k-points, bands at 46 k-points): 22 s on 4 vCPUs (Intel Xeon).", "r²SCAN single point with band energies, 14 runs (12 atoms, 245 k-points): from 15 s (bands at 105 k-points) to 65 s (bands at 1,161 k-points) on 16 vCPUs, summing to 8.1 min.", "BoltzTraP2, band interpolation and Boltzmann transport, 5 runs (12 atoms, 7 bands): from 14 s (46 irreducible k-points) to 42 s (1,590 irreducible k-points) on 4 vCPUs (AMD EPYC), summing to 1.9 min.", "BoltzTraP2, band interpolation and Boltzmann transport (12 atoms, 7 bands, 4,641 irreducible k-points): 2.4 min on 32 vCPUs (AMD EPYC).", "Together these used 3.6 vCPU-hours."]}}